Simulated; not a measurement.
{"formula": "Cs2AgPu3O12", "space_group": "R-3m", "property": "refractive index and optical absorption", "method": {"name": "r²SCAN by independent particles, moved to HSE06's gap, without excitons, local fields, phonons or spin–orbit coupling", "program": "dft", "known_error": "We have no test on magnets, and in our tests on 54 other crystals with direct gaps over 1.2 eV, it missed the refractive index measured below the gap by 3% on average."}, "notes": ["Spin–orbit coupling, which is left out, splits a partly filled f shell, and may change the gap and this spectrum markedly.", "The onsets share the error of HSE06's gap. We have no test on such magnets, and in our tests on four magnetic dioxides of actinides HSE06 missed the measured gap by 0.3 eV on average.", "The remaining notes are on the crystal's structure and ground state.", "A partly filled 5f shell has several states in r²SCAN, and a calculation can end in one that is up to 0.1 eV per atom above the lowest, with another gap and another ranking of the magnetic orders.", "r²SCAN puts the filled 5f levels of plutonium too high and the empty ones too low, so the real gap may be much wider than r²SCAN's, as it was by 1.5 to 2 eV in our tests of three dioxides.", "With spin–orbit coupling a gap in r²SCAN is usually too narrow, so it needn't be nearer the real one than the gap without.", "r²SCAN can choose the wrong magnetic order, or give one to a crystal that really has none."], "caution": "Some of these results are doubtful; see the notes after them.", "values": {"refractive_index_at_long_wavelengths": 2.32, "electronic_permittivity": 5.36, "refractive_index_at_589_nm": 2.65, "refractive_index_at_589_nm_by_polarisation": {"across c": 2.73, "along c": 2.5}, "birefringence_at_long_wavelengths": 0.069, "birefringence_at_589_nm": 0.247, "abbe_number": null, "onset_of_direct_absorption_at_1_per_μm_eV": 2.03, "onset_above_band_gap_eV": 0.06, "onset_of_direct_absorption_at_10_per_μm_eV": 2.71, "direct_absorption_at_589_nm_per_μm": 2.0, "efficiency_of_an_ideal_solar_cell_0.5_μm_thick_by_direct_absorption_percent": 20.8}, "structure": {"cell": {"a": 7.966, "c": 17.798}, "sites": [["Cs", "6c", 0, 0, 0.3841], ["Ag", "3a", 0, 0, 0], ["Pu", "9d", 0.5, 0, 0.5], ["O", "18h", 0.128, 0.872, 0.178], ["O", "18h", 0.1499, 0.8501, 0.9346]], "relaxed_in": "r²SCAN", "starting_structure": "a calculated one from the Alexandria database"}, "ground_state": {"method": "r²SCAN", "program": "dft", "energy_above_hull_meV_per_atom": 29, "magnetic_order": "ferrimagnetic", "kind_of_order_is_decided_in_this_method": false}, "notes_on_the_results": {"notes": ["Every transition is moved up by 1.10 eV, which makes the least direct gap 1.97 eV, as in HSE06. That is also its band gap.", "The transition across r²SCAN's least direct gap, at Γ, is weak: its Kane energy 2|p|²/m is 0.08 eV, as a mean over polarisations (0.13 across c and 0.00 along c). That is summed over the 2 transitions within about 0.03 eV of the lowest. The first transition at that point whose mean Kane energy is 1 eV or more lies 2.11 eV higher.", "Some polarisation reaches 1 per μm at 2.01 eV, and at 2.33 eV all of them do, a spread of 0.33 eV. By axis, it is first reached at 2.01 eV across c and 2.33 eV along c.", "Up to 9 eV, the mean ε₂, smoothed by 0.1 eV, has peaks of 6.8 at 3.6 eV, 3.7 at 6.0 eV and 3.1 at 7.2 eV.", "Light of 589 nm lies above the direct gap, so the index there is the real part of a complex one, which we haven't tested and which can change fast with the wavelength. The mean index rises by 0.4398 from 656 to 486 nm, for an Abbe number of 3.8, which doesn't count, since the crystal absorbs at or near those wavelengths.", "Sunlight (AM1.5G) offers 15.3 mA/cm² above the band gap of 1.97 eV, of which a film 500 nm thick on a mirror, with no reflection at its front, absorbs 13.6. With only the radiative loss of a perfect absorber with that gap, a film's efficiency would be 20.8%. That is as uncertain as the absorption near the edge.", "The shift exceeds the gap that it corrects, so the strength of the absorption near the edge is uncertain. Where that absorption is strong, the index is uncertain too, even at long wavelengths. In a magnet one shift for all transitions is crude, and those within an ion's own shell, which colour many such crystals, are missing. With Pu, spin–orbit coupling could lower the edge by anything from almost nothing to about 1.2 eV, and no value from this spectrum is corrected for that. If p, d or f levels of Pu form a band edge, spin–orbit coupling mixes them, which can brighten a weak or forbidden transition, though not one that parity forbids, and can shrink the spread between polarisations. r²SCAN misplaces the f levels of Pu, so the transitions from or to them are unreliable.", "The order of its spins splits polarisations that the given structure makes alike, so the spread of the onsets is unsure, and the birefringence may owe something to that order.", "The remaining notes are on the crystal's structure and ground state.", "The ground state's moments on plutonium are the spins alone, without the orbital moments that spin–orbit coupling brings. The real moments on plutonium, and their order, may be quite different, or they may vanish.", "The magnetic order is undecided, since the lowest states are too close to rank with confidence."]}, "run_times": {"this_property": ["HSE06 single point with band energies, 2 runs (18 atoms, 3×3×3 k-mesh, bands at 5 k-points, spin-polarised): 3.2 to 3.9 min each on 16 vCPUs (AMD EPYC).", "PBEsol+U single point, 2 runs (18 atoms, 2×2×2 k-mesh, spin-polarised): 30 to 42 s each on 4 vCPUs (Intel Xeon).", "PBEsol+U search for the lowest filling of the orbitals (18 atoms, 2×2×2 k-mesh, spin-polarised, light settings): 80 s on 4 vCPUs (Intel Xeon).", "r²SCAN single point with independent-particle optics, 2 runs (18 atoms, 196 k-points, spin-polarised): 80 s (1 k-point for the optics, 61 empty bands) and 10 min (101 empty bands, k·p interpolation between the k-points) on 16 vCPUs.", "Together these used 5.1 vCPU-hours."]}}